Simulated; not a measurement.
{"formula": "LaAu2Ga", "space_group": "P6_3/mmc", "property": "plasma frequency and Fermi velocity", "method": {"name": "r²SCAN", "program": "The DFT code and BoltzTraP2 26.3.1", "known_error": "In our tests on 28 metals, its plasma frequencies missed the measured ones by 13% in the median and were mostly too high, most of all in the magnets Fe and FeSn, at 1.7 and 2.6 times the measured."}, "notes": ["BoltzTraP2 interpolated the bands from 1470 irreducible k-points. The sums over the Fermi surface are at 300 K, without spin–orbit coupling. The plasma frequency is Drude's, unscreened. All electrons are taken to have one mean free path λ, which isn't calculated. Correlations that make electrons heavier are left out."], "values": {"plasma_frequency_eV": 4.79, "rms_fermi_velocity_1e5_m_per_s": 5.83, "resistivity_times_mean_free_path_1e-16_ohm_m2": 14.0, "lowest_plasma_frequency_eV": 3.34, "highest_plasma_frequency_eV": 5.37, "resistivity_times_mean_free_path_along_best_axis_1e-16_ohm_m2": 11.7, "resistivity_times_mean_free_path_along_worst_axis_1e-16_ohm_m2": 22.8}, "structure": {"cell": {"a": 4.626, "c": 9.668}, "sites": [["La", "2c", "1/3", "2/3", 0.25], ["Au", "4f", "1/3", "2/3", 0.5808], ["Ga", "2a", 0, 0, 0]], "relaxed_in": "r²SCAN", "starting_structure": "a calculated one from the Open Quantum Materials Database"}, "ground_state": {"method": "r²SCAN", "program": "dft", "energy_above_hull_meV_per_atom": 99, "magnetic_order": "none"}, "notes_on_the_results": {"notes": ["The plasma frequency is 5.37 eV in the ab plane and 3.34 along c, with a root mean square of 4.79. On their own k-mesh, these sums have 0.58 states per eV and atom at the Fermi level.", "The resistivity times λ is 11.7 × 10⁻¹⁶ Ω m² in the ab plane and 22.8 along c, with a harmonic mean of 14.0."]}, "run_times": {"this_property": ["r²SCAN single point with band energies, 2 runs (8 atoms, 324 k-points): 30 s (bands at 42 k-points) and 45 s (bands at 96 k-points) on 4 vCPUs (Intel Xeon).", "r²SCAN single point with band energies, 8 runs (8 atoms, 324 k-points): from 7 s (bands at 264 k-points) to 21 s (bands at 735 k-points) on 16 vCPUs, summing to 1.8 min.", "BoltzTraP2, band interpolation and Boltzmann transport, 5 runs (8 atoms, 7 bands): from 9 s (42 irreducible k-points) to 25 s (1,470 irreducible k-points) on 4 vCPUs (Intel Xeon), summing to 81 s.", "Together these used 38 vCPU-minutes."]}}